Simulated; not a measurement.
{"formula": "WPt6Cu5", "space_group": "Cmmm", "property": "plasma frequency and Fermi velocity", "method": {"name": "r²SCAN", "program": "The DFT code and BoltzTraP2 26.3.1", "known_error": "In our tests on 28 metals, its plasma frequencies missed the measured ones by 13% in the median and were mostly too high, most of all in the magnets Fe and FeSn, at 1.7 and 2.6 times the measured."}, "notes": ["BoltzTraP2 interpolated the bands from 551 irreducible k-points. The sums over the Fermi surface are at 300 K, without spin–orbit coupling. The plasma frequency is Drude's, unscreened. All electrons are taken to have one mean free path λ, which isn't calculated. Correlations that make electrons heavier are left out."], "values": {"plasma_frequency_eV": 4.25, "rms_fermi_velocity_1e5_m_per_s": 4.47, "resistivity_times_mean_free_path_1e-16_ohm_m2": 13.8, "lowest_plasma_frequency_eV": 3.76, "highest_plasma_frequency_eV": 4.57, "resistivity_times_mean_free_path_along_best_axis_1e-16_ohm_m2": 11.9, "resistivity_times_mean_free_path_along_worst_axis_1e-16_ohm_m2": 15.8}, "structure": {"cell": {"a": 3.91, "b": 11.73, "c": 7.23}, "sites": [["W", "2a", 0, 0, 0], ["Pt", "4l", 0, 0.5, 0.2454], ["Pt", "8n", 0, 0.1665, 0.2504], ["Cu", "2d", 0, 0, 0.5], ["Cu", "4i", 0, 0.3327, 0], ["Cu", "4j", 0, 0.3353, 0.5]], "relaxed_in": "r²SCAN", "starting_structure": "a calculated one from the Alexandria database"}, "ground_state": {"method": "r²SCAN", "program": "dft", "energy_above_hull_meV_per_atom": 10, "magnetic_order": "none"}, "notes_on_the_results": {"notes": ["The plasma frequency is 4.57 eV along c, 4.38 along a and 3.76 along b, with a root mean square of 4.25. On their own k-mesh, these sums have 0.48 states per eV and atom at the Fermi level.", "The resistivity times λ is 11.9 × 10⁻¹⁶ Ω m² along c, 14.2 along a and 15.8 along b, with a harmonic mean of 13.8."]}, "run_times": {"this_property": ["r²SCAN single point with band energies, 5 runs (12 atoms, 300 k-points): from 14 s (bands at 88 k-points) to 29 s (bands at 551 k-points) on 16 vCPUs (AMD EPYC), summing to 1.8 min.", "BoltzTraP2, band interpolation and Boltzmann transport, 3 runs (12 atoms): from 3 s (6 bands, 88 irreducible k-points) to 6 s (7 bands, 551 irreducible k-points) on 4 vCPUs (Intel Xeon), summing to 14 s.", "Together these used 30 vCPU-minutes."]}}